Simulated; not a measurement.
{"material": "amorphous SiO₂/largely crystalline HfO₂ with an oxide layer of 75% Tb and 25% Mg", "family": "dipole layers between amorphous silica and largely crystalline hafnia", "design": {"dopant": "Tb", "codopant": "Mg", "share": 25}, "added_cations_1e14_per_cm2": {"Mg": 1.81, "Tb": 5.44}, "method": "Learned potentials made this structure. NEP89 quenched the two films, and PET-MAD relaxed them, and then, with every mass set to 25 u, melted the middle of the stack at 5000 K, held it at 3200 K for 4.5 ps, cooled it to 1400 K in 9 ps and then to 100 K, and relaxed it. r²SCAN in our DFT code at 500 eV (PAW, Γ point, dipole correction) then relaxed it for up to 12 steps, towards 0.12 eV/Å. Atoms tagged 0 stayed where the potentials put them, and those tagged 2 moved as one body. The undoped stacks' and crystalline oxides' values were calculated beforehand in our DFT code, with the same PAW files. A threshold shift is the vacuum step of a blank, which is the same stack with a layer of HfO₂, less this stack's. The learned potential is poor for open 4f shells, so it melted Y in place of Tb, and only the DFT relaxation tells the two apart. There Tb is trivalent, with its 4f electrons held in the core, so their levels are left out of the gap.", "check_against_measurements": "This method missed its check: for six elements, differences between mean shifts were 0.32 V off, where 0.25 was allowed and predicting no change gives 0.44. That supports a large change's direction, and not its size. The other quantities are unchecked. No measured shift was compared for Tb.", "limits": "There is no silicon channel, gate metal or fixed charge, and the layer was put at the interface by hand. The potentials have no explicit long-range electrostatics. PET-MAD's energies favour large dipoles more than r²SCAN's do, so it probably exaggerates differences between layers. The slab's free faces can set its gap. The melt's height is fixed by an assumed volume for each oxide, which the added thickness mostly repeats.", "note": "This is one small glass. Its step scatters from glass to glass by 0.6 to 1.2 V, depending on the layer, so only the mean of many is a prediction. A state's shares are as our DFT code divides it among the atoms, and another division would give other shares.", "caution": "Some of these results are doubtful; see the notes after them.", "zero_of_the_shifts": "The blank only adds HfO₂ to HfO₂, which should shift nothing, yet its vacuum step lies 0.26 ± 0.05 V from that of the stack with no layer, for an unknown cause. So the zero of these shifts is unsure by about that much, and those from the blank were mostly more negative than the measured ones.", "threshold_shift_of_all_cells_V": {"mean": -0.389, "standard_error": 0.071, "cells": 128, "mean_from_the_stack_with_no_layer": -0.124}, "r2SCAN": {"vacuum_step_hafnia_less_silica_eV": -2.632, "slab_gap_eV": 3.13, "highest_filled_state_shares": {"O": 0.94, "Si": 0.03, "Hf": 0.0, "Tb": 0.0, "Mg": 0.03}, "lowest_empty_state_shares": {"O": 0.41, "Si": 0.0, "Hf": 0.59, "Tb": 0.01, "Mg": 0.0}, "threshold_shift_V": 1.088, "largest_force_left_eV_per_angstrom": 0.108, "dopants": {"Mg": {"effective_coordination_number": 4.36, "oxygen_bond_angstrom": 1.983, "share_of_its_oxygens_on_Si": 0.78, "share_of_its_oxygens_on_Hf": 0.22}, "Tb": {"effective_coordination_number": 5.1, "oxygen_bond_angstrom": 2.286, "share_of_its_oxygens_on_Si": 0.68, "share_of_its_oxygens_on_Hf": 0.36}}, "Si_O_Si_bridges": 38, "oxygens_on_one_Si": 20, "O_O_bonds": 0}, "structure_from_the_learned_potentials": {"cell_angstrom": [10.5, 10.5, 29.0], "elements": "O Si Si Si O O O Si O O O O O O O Si O O Si Si O O Si O O Si O O Si O Si O Si O Si O O O Si O O O O O Si Si O O O Si O O O O Si O O Si O O O O O Si O Si O Si Si Si O O O O O Hf O Hf O O Hf Hf Hf Hf Hf O O O Hf O O O O Hf O Hf O O O O O O O O O O O O O Hf O Hf Hf O Hf Hf O O O O Hf Hf O O O Hf O O Hf O Hf Hf Hf O O O Hf O O O O Hf O O Tb O O O O O O Tb O Tb Tb O O Mg O Tb O Mg Tb", "tags": "1110101001101010110001001000111010000111111011110110101010000101001110101111211111112121212222212212122212221221222111112111222111222211221221211111111111111111111", "positions_angstrom": [[1.914, 6.888, 12.928], [7.231, 8.273, 10.227], [1.309, 1.106, 14.829], [6.634, 8.382, 7.431], [5.564, 0.421, 12.707], [3.826, 2.789, 8.746], [0.649, 8.901, 10.139], [9.465, 2.589, 8.198], [0.504, 2.255, 7.735], [8.077, 1.678, 16.343], [6.753, 8.953, 11.602], [0.215, 10.23, 7.692], [8.756, 6.594, 16.378], [9.564, 5.928, 6.011], [4.347, 8.328, 12.676], [0.152, 10.073, 6.057], [8.361, 2.301, 12.267], [7.711, 4.691, 11.38], [8.408, 1.641, 5.762], [4.251, 2.934, 7.206], [5.741, 6.997, 7.433], [6.594, 0.272, 17.846], [5.97, 5.375, 7.354], [7.142, 5.053, 6.29], [6.531, 6.84, 10.228], [5.689, 0.572, 6.024], [8.088, 7.968, 6.887], [10.138, 7.206, 8.322], [8.352, 1.534, 10.842], [0.565, 4.552, 12.571], [6.512, 5.242, 10.367], [8.391, 1.663, 7.397], [5.295, 1.137, 11.156], [6.766, 9.087, 8.873], [2.854, 0.858, 6.069], [1.548, 0.157, 5.397], [4.211, 0.313, 5.354], [2.859, 0.87, 14.297], [10.248, 7.604, 9.865], [0.502, 2.178, 13.877], [5.144, 4.922, 11.125], [1.038, 10.25, 12.3], [1.133, 0.906, 9.917], [4.683, 4.481, 6.907], [7.805, 3.751, 12.748], [0.134, 3.753, 13.87], [6.441, 3.742, 13.562], [9.124, 2.449, 9.759], [3.076, 2.492, 6.144], [5.271, 9.438, 11.993], [0.33, 6.38, 10.735], [6.43, 4.784, 8.789], [8.788, 7.993, 10.381], [9.149, 4.119, 7.802], [7.124, 0.329, 16.186], [2.651, 0.53, 7.68], [2.666, 5.135, 11.25], [9.586, 7.378, 6.788], [9.504, 0.503, 5.363], [8.792, 3.213, 5.363], [6.974, 1.133, 5.173], [4.612, 10.212, 10.667], [6.045, 9.573, 6.518], [3.113, 7.718, 16.428], [5.433, 1.809, 7.06], [8.686, 4.574, 6.308], [9.259, 0.192, 10.941], [0.369, 10.33, 10.878], [1.328, 5.79, 11.849], [1.196, 0.878, 8.314], [6.764, 1.364, 10.471], [10.424, 8.464, 5.891], [8.45, 2.759, 20.16], [1.555, 7.214, 16.423], [1.472, 0.003, 19.828], [8.328, 6.777, 18.413], [10.156, 1.346, 22.012], [3.092, 4.215, 19.783], [1.436, 8.001, 20.101], [2.96, 5.479, 18.118], [4.864, 1.73, 18.339], [10.121, 4.13, 19.744], [10.126, 9.474, 19.711], [6.623, 9.406, 19.664], [6.656, 5.125, 23.4], [1.266, 2.702, 20.09], [4.907, 9.077, 23.765], [4.94, 0.098, 19.789], [4.907, 7.709, 22.294], [5.777, 0.429, 15.335], [3.152, 3.875, 21.814], [6.656, 6.593, 22.006], [10.159, 3.874, 21.817], [10.155, 5.124, 23.403], [3.154, 1.346, 22.009], [8.416, 1.572, 18.393], [4.903, 3.828, 23.765], [1.408, 9.074, 23.766], [3.636, 4.207, 14.233], [10.155, 6.594, 22.01], [6.622, 8.007, 18.208], [1.408, 3.827, 23.777], [1.405, 1.017, 23.827], [8.406, 1.02, 23.826], [4.326, 6.642, 16.33], [8.402, 6.272, 23.824], [6.663, 3.873, 21.817], [4.907, 1.018, 23.819], [4.881, 5.3, 19.845], [4.906, 2.459, 22.293], [6.663, 9.122, 21.811], [1.394, 1.471, 18.356], [1.405, 7.709, 22.292], [1.405, 6.27, 23.824], [8.406, 7.711, 22.292], [1.315, 6.702, 18.538], [1.507, 1.858, 16.289], [8.39, 5.306, 19.893], [8.33, 0.047, 19.816], [10.117, 8.123, 18.187], [10.156, 10.371, 23.397], [3.235, 9.458, 19.664], [3.206, 0.334, 17.947], [6.687, 5.493, 18.048], [3.158, 6.594, 22.01], [6.658, 10.374, 23.396], [10.158, 9.123, 21.81], [1.347, 5.286, 20.059], [6.65, 4.182, 19.732], [8.414, 8.036, 20.127], [1.405, 2.462, 22.301], [8.408, 2.463, 22.299], [3.155, 10.37, 23.396], [8.411, 3.828, 23.776], [0.689, 10.1, 14.999], [10.199, 5.509, 18.148], [3.155, 5.123, 23.401], [6.66, 1.345, 22.006], [4.867, 8.009, 20.093], [4.908, 6.271, 23.827], [8.409, 9.077, 23.767], [5.012, 6.68, 18.343], [3.155, 9.122, 21.809], [3.019, 2.889, 18.298], [9.898, 8.574, 16.03], [6.652, 2.794, 18.313], [3.324, 8.956, 15.467], [4.84, 2.791, 20.132], [0.608, 4.366, 15.31], [3.245, 8.104, 18.078], [9.953, 2.973, 18.031], [2.83, 3.95, 16.207], [10.159, 0.36, 18.113], [4.894, 2.28, 14.018], [2.317, 9.079, 13.446], [4.426, 2.349, 16.338], [4.406, 2.364, 11.61], [3.729, 3.721, 10.36], [8.983, 4.085, 13.935], [9.176, 4.447, 16.315], [8.081, 9.568, 15.938], [3.869, 0.276, 15.948], [4.093, 5.794, 12.827]]}, "structure_after_r2SCAN": {"cell_angstrom": [10.5, 10.5, 29.0], "elements": "O Si Si Si O O O Si O O O O O O O Si O O Si Si O O Si O O Si O O Si O Si O Si O Si O O O Si O O O O O Si Si O O O Si O O O O Si O O Si O O O O O Si O Si O Si Si Si O O O O O Hf O Hf O O Hf Hf Hf Hf Hf O O O Hf O O O O Hf O Hf O O O O O O O O O O O O O Hf O Hf Hf O Hf Hf O O O O Hf Hf O O O Hf O O Hf O Hf Hf Hf O O O Hf O O O O Hf O O Tb O O O O O O Tb O Tb Tb O O Mg O Tb O Mg Tb", "tags": "1110101001101010110001001000111010000111111011110110101010000101001110101111211111112121212222212212122212221221222111112111222111222211221221211111111111111111111", "positions_angstrom": [[1.816, 6.905, 12.898], [7.154, 8.254, 10.233], [0.953, 1.144, 14.741], [6.634, 8.382, 7.431], [5.489, 0.44, 12.656], [3.826, 2.789, 8.746], [0.52, 8.911, 10.196], [9.465, 2.589, 8.198], [0.504, 2.255, 7.735], [7.551, 1.805, 16.282], [6.701, 8.95, 11.618], [0.215, 10.23, 7.692], [8.23, 6.682, 16.264], [9.564, 5.928, 6.011], [4.263, 8.36, 12.681], [0.152, 10.073, 6.057], [8.152, 2.317, 12.216], [7.565, 4.732, 11.373], [8.408, 1.641, 5.762], [4.251, 2.934, 7.206], [5.741, 6.997, 7.433], [6.072, 0.4, 17.778], [5.97, 5.375, 7.354], [7.142, 5.053, 6.29], [6.351, 6.87, 10.256], [5.689, 0.572, 6.024], [8.088, 7.968, 6.887], [10.138, 7.206, 8.322], [8.219, 1.565, 10.777], [0.383, 4.616, 12.586], [6.385, 5.265, 10.345], [8.391, 1.663, 7.397], [5.191, 1.125, 11.096], [6.766, 9.087, 8.873], [2.854, 0.858, 6.069], [1.548, 0.157, 5.397], [4.211, 0.313, 5.354], [2.519, 0.947, 14.246], [10.171, 7.593, 9.863], [0.166, 2.237, 13.805], [5.012, 4.908, 11.071], [0.819, 10.347, 12.308], [1.073, 0.902, 9.914], [4.683, 4.481, 6.907], [7.569, 3.754, 12.694], [-0.143, 3.815, 13.837], [6.201, 3.751, 13.507], [9.07, 2.48, 9.757], [3.076, 2.492, 6.144], [5.21, 9.443, 11.98], [0.28, 6.368, 10.702], [6.43, 4.784, 8.789], [8.69, 7.88, 10.397], [9.149, 4.119, 7.802], [6.647, 0.426, 16.137], [2.651, 0.53, 7.68], [2.545, 5.08, 11.286], [9.586, 7.378, 6.788], [9.504, 0.503, 5.363], [8.792, 3.213, 5.363], [6.974, 1.133, 5.173], [4.543, 10.175, 10.634], [6.045, 9.573, 6.518], [2.596, 7.808, 16.353], [5.433, 1.809, 7.06], [8.686, 4.574, 6.308], [9.106, 0.204, 10.868], [0.222, 10.373, 10.852], [1.224, 5.784, 11.849], [1.196, 0.878, 8.314], [6.638, 1.386, 10.382], [10.424, 8.464, 5.891], [7.908, 2.952, 20.079], [1.035, 7.338, 16.321], [0.943, 0.183, 19.749], [7.774, 6.935, 18.271], [9.584, 1.559, 21.923], [2.529, 4.369, 19.689], [0.867, 8.189, 20.005], [2.394, 5.61, 18.048], [4.346, 1.866, 18.296], [9.583, 4.311, 19.648], [9.59, 9.635, 19.601], [6.092, 9.564, 19.572], [6.084, 5.338, 23.311], [0.725, 2.899, 19.994], [4.335, 9.29, 23.676], [4.412, 0.254, 19.739], [4.335, 7.922, 22.205], [5.322, 0.466, 15.256], [2.58, 4.088, 21.725], [6.084, 6.806, 21.917], [9.587, 4.087, 21.728], [9.583, 5.337, 23.314], [2.582, 1.558, 21.92], [7.892, 1.732, 18.329], [4.331, 4.041, 23.676], [0.836, 9.287, 23.677], [3.404, 4.242, 14.17], [9.583, 6.806, 21.921], [6.064, 8.156, 18.114], [0.836, 4.04, 23.688], [0.833, 1.23, 23.738], [7.834, 1.233, 23.737], [3.778, 6.694, 16.271], [7.83, 6.485, 23.735], [6.091, 4.085, 21.728], [4.335, 1.231, 23.73], [4.324, 5.463, 19.768], [4.334, 2.672, 22.204], [6.091, 9.335, 21.722], [0.884, 1.618, 18.256], [0.833, 7.922, 22.203], [0.833, 6.483, 23.735], [7.834, 7.924, 22.203], [0.768, 6.859, 18.453], [1.09, 1.916, 16.207], [7.85, 5.49, 19.772], [7.784, 0.222, 19.748], [9.582, 8.282, 18.063], [9.584, 10.584, 23.308], [2.694, 9.619, 19.571], [2.697, 0.445, 17.894], [6.123, 5.641, 17.963], [2.586, 6.807, 21.921], [6.086, 10.587, 23.307], [9.586, 9.336, 21.721], [0.789, 5.483, 19.996], [6.109, 4.354, 19.639], [7.867, 8.212, 20.017], [0.833, 2.674, 22.212], [7.836, 2.676, 22.21], [2.583, 10.583, 23.307], [7.839, 4.041, 23.687], [0.32, 10.158, 14.933], [9.676, 5.664, 18.046], [2.583, 5.336, 23.312], [6.088, 1.558, 21.918], [4.313, 8.178, 20.012], [4.336, 6.484, 23.738], [7.837, 9.29, 23.678], [4.465, 6.826, 18.281], [2.583, 9.335, 21.72], [2.511, 3.019, 18.221], [9.442, 8.65, 15.849], [6.121, 2.936, 18.26], [2.92, 9.046, 15.429], [4.29, 2.975, 20.066], [0.273, 4.434, 15.292], [2.702, 8.223, 17.994], [9.424, 3.129, 17.941], [2.475, 4.077, 16.103], [9.63, 0.536, 18.063], [4.592, 2.292, 13.939], [2.174, 9.122, 13.323], [4.006, 2.399, 16.318], [4.258, 2.318, 11.569], [3.603, 3.706, 10.345], [8.72, 4.156, 13.866], [8.749, 4.548, 16.199], [7.627, 9.68, 15.934], [3.435, 0.37, 15.93], [4.004, 5.822, 12.797]]}, "notes_on_the_results": {"known_limit": "Where our DFT code holds a lanthanide's 4f shell in the core, it uses pslibrary's PAW files with an added f projector. That projector was set by agreement with VASP, so a repeat in VASP isn't wholly independent. "}, "run_times": ["melt and quench of 2 cells with the learned potential PET-MAD, 64 runs (163 atoms): 2,876 to 5,284 s each on 4 vCPUs (AMD EPYC, Intel Xeon).", "r²SCAN relaxation in our DFT code, 128 runs (163 atoms): 132 to 1,214 s each on 16 vCPUs (AMD EPYC, Intel Xeon).", "HSE06 single point in our DFT code, 4 runs (163 atoms): 536 to 1,090 s each on 16 vCPUs (AMD EPYC, Intel Xeon)."]}